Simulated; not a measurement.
{"formula": "Ba2LaCo2TaO8", "space_group": "P4/mmm", "property": "relaxed structure and formation energy", "method": {"name": "r²SCAN", "program": "dft", "known_error": "On oxides and halides in our tests, it missed measured formation enthalpies by 0.07 eV per atom and volumes by 1% on average."}, "notes": ["A learned potential took the relaxation's first steps, and DFT finished it. No distortion of lower symmetry was looked for, except any that an order of spins or orbitals brings, so the crystal may be unstable against one.", "The values with spin–orbit coupling rest on a further run, with no atom moved and the spins started along c. All the others leave it out.", "The hull is built from a list of measured and predicted phases of these elements, in the same method. Most of those were relaxed by a learned potential and then loosely by DFT, which in a few left the potential's cell as it was.", "In our tests the cohesive energies of 22 transition metals missed by 0.4 eV per atom on average, and a compound carries its elements' errors in proportion.", "A label such as O1 counts that element's sites, in the structure's order.", "Our list of phases has no other structure of this formula, so none was compared.", "Its gap is called direct or indirect in the zone of the magnetic cell, which is twice as large as the crystal's primitive cell and folds its bands.", "r²SCAN can choose the wrong magnetic order, or give one to a crystal that really has none.", "r²SCAN puts the magnetic metals Cr, Fe and Co too low in energy beside many of their compounds, so this crystal's energy above the hull may be too high."], "caution": "Some of these results are doubtful; see the notes after them.", "values": {"formation_energy_eV_per_atom": -2.733, "energy_above_hull_meV_per_atom": 28, "cohesive_energy_eV_per_atom": 6.17, "band_gap_eV": 0.17, "gap_is_direct": false, "least_direct_gap_eV": 0.48, "density_g_per_cm3": 7.33, "volume_Å3_per_atom": 13.59, "magnetic_order": "antiferromagnetic", "kind_of_order_is_decided_in_this_method": true, "net_moment_μB_per_formula_unit": 0.0, "formation_energy_with_spin_orbit_eV_per_atom": -2.732, "band_gap_with_spin_orbit_eV": 0.13, "dimensions_of_bonding": 3, "is_polar": false, "nearest_neighbours_Å": {"Ta–O": 1.96, "Co–O": 2.02, "La–O": 2.54, "Ba–O": 2.86}, "neighbours": {"Ba": "12 O (4 at 2.86, 4 at 2.87 and 4 at 3.05 Å) [BaO₁₂ cuboctahedron]", "La": "8 O at 2.54 Å [LaO₈ cube]", "Co": "5 O (4 at 2.02 and 1 at 2.14 Å) [CoO₅ square pyramid]", "Ta": "6 O (2 at 1.96 and 4 at 2.01 Å) [TaO₆ octahedron]", "O1": "2 Ta at 2.01 Å (180° apart) and 4 Ba at 3.05 Å", "O2": "1 Ta at 1.96 Å, 1 Co at 2.14 Å (Ta–O–Co 180°) and 4 Ba at 2.86 Å", "O3": "2 Co at 2.02 Å (166° apart), 2 La at 2.54 Å and 2 Ba at 2.87 Å"}, "shortest_distances_of_other_pairs_Å": {"Ba–Co": 3.36, "La–Co": 3.37, "Ba–La": 3.61, "Co–Co": 3.61, "Ba–Ta": 3.65}, "lowest_mixture_of_other_formulas": [{"formula": "Ba2CoTaO6", "space_group": "P6_3/mmc", "share_of_atoms": 0.714, "formation_energy_eV_per_atom": -2.825, "structure_is_by_analogy": true}, {"formula": "La2O3", "space_group": "P-3m1", "share_of_atoms": 0.179, "formation_energy_eV_per_atom": -3.683, "structure_is_from": "the Materials Project"}, {"formula": "Co3O4", "space_group": "Fd-3m", "share_of_atoms": 0.062, "formation_energy_eV_per_atom": -1.364, "structure_is_from": "the Materials Project"}, {"formula": "Co", "share_of_atoms": 0.045}], "energy_above_that_mixture_meV_per_atom": 28}, "structure": {"cell": {"a": 4.017, "c": 11.796}, "sites": [["Ba", "2g", 0, 0, 0.3057], ["La", "1a", 0, 0, 0], ["Co", "2h", 0.5, 0.5, 0.1531], ["Ta", "1d", 0.5, 0.5, 0.5], ["O", "2e", 0, 0.5, 0.5], ["O", "2h", 0.5, 0.5, 0.3343], ["O", "4i", 0, 0.5, 0.1322]], "relaxed_in": "r²SCAN", "before_relaxation": {"source": "a calculated one from the Open Quantum Materials Database", "space_group": "P4/mmm", "cell": {"a": 4.018, "c": 11.844}, "sites": [["Ba", "2g", 0, 0, 0.3055], ["La", "1a", 0, 0, 0], ["Co", "2h", 0.5, 0.5, 0.1545], ["Ta", "1d", 0.5, 0.5, 0.5], ["O", "2e", 0, 0.5, 0.5], ["O", "2h", 0.5, 0.5, 0.334], ["O", "4i", 0, 0.5, 0.1299]]}}, "notes_on_the_results": {"notes": ["Spin–orbit coupling's changes are from two runs, with it and without it. The run with it is a repeat by direct minimisation, since a first one ended in another state. The run without it has the ground state's energy to within 3 meV per atom, and no repeat with it ended clearly lower, though a few starts can't rule out a lower state.", "The formation energy is relative to bcc Ba, double hcp La, ferromagnetic fcc Co (lower in r²SCAN than its usual form), bcc Ta and O₂ molecules.", "Without a U, the gap in r²SCAN of a compound with moments on an open d shell can be several times too narrow."]}, "run_times": {"relaxation_and_ground_state": ["The learned potential PET-OMat, first guess at the structure, which DFT may not use (14 atoms): 6 s on 4 vCPUs (AMD EPYC).", "r²SCAN single point, 5 runs: from 6 s (14 atoms, 128 k-points, light settings) to 63 s (28 atoms, 36 k-points, spin-polarised) on 4 vCPUs (AMD EPYC), summing to 2.2 min.", "r²SCAN single point, 12 runs (spin-polarised): from 8 s (28 atoms, 64 k-points, light settings) to 60 s (28 atoms, 100 k-points) on 16 vCPUs, summing to 4.0 min.", "r²SCAN relaxation, 2 runs (spin-polarised): 37 s (14 atoms, 196 k-points, 7 steps) and 4.1 min (28 atoms, 100 k-points, 8 steps) on 16 vCPUs (AMD EPYC).", "r²SCAN single point with band energies, 3 runs (28 atoms, 100 k-points, spin-polarised): from 28 s (bands at 10 k-points) to 2.5 min (bands at 59 k-points) on 16 vCPUs, summing to 3.5 min.", "r²SCAN+SOC single point with band energies, 2 runs (28 atoms, 36 k-points, bands at 12 k-points): 3.1 to 17 min each on 16 vCPUs.", "r²SCAN+SOC single point with band energies (28 atoms, 36 k-points, bands at 12 k-points): 15 min on 4 vCPUs (Intel Xeon).", "Together these used 9.8 vCPU-hours."]}}